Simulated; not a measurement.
{"formula": "La2AgSi3", "space_group": "Imm2", "property": "optical response and colour of a metal", "method": {"name": "r²SCAN", "program": "dft", "known_error": "In our tests on 21 metals, its reflectance near 633 nm missed the measured one by 4 percentage points in the median, but by 19 to 28 in copper, TiN and AuAl₂, and in an earlier test by 38 in VN."}, "notes": ["The spectrum is that of independent particles, without local fields or spin–orbit coupling. The free electrons' damping isn't calculated, but taken as 0.1 eV. The transitions between bands are smeared by 0.1 eV, and their lifetimes, which would smooth peaks and dips, are left out.", "A reflectance is a flat surface's at normal incidence, and the colour is that of its mirror reflection in daylight. They and ε are means over polarisations. The film is free-standing and has that mean ε, and the sunlight is AM1.5G. The sphere is far smaller than the wavelength, and a value for a range is a mean over photon energy.", "r²SCAN misplaces the f levels of La, so the transitions from or to them are unreliable.", "The lowest plasmon is taken as the first energy at which ε₁ rises through zero with an ε₂ under 2, or under 5 if that zero is sharp. The strongest peak of energy loss can lie far higher. Over 8 eV ε₁ often grazes zero, so the plasmon can be many eV wide, and another zero could have counted. Its energy hasn't been tested against measurement."], "values": {"unscreened_plasma_energy_of_free_electrons_eV": 3.26, "least_unscreened_plasma_energy_over_polarisations_eV": 2.61, "polarisation_of_plasmon_and_onset": "along a", "lowest_plasmon_eV": 13.33, "interband_onset_eV": null, "reflectance_percent": {"450 nm": 46, "550 nm": 46, "633 nm": 50, "650 nm": 50}, "permittivity_at_633_nm": {"ε1": 1.9, "ε2": 18}, "interband_ε2": {"0.5 eV": 29, "0.75 eV": 32, "1 eV": 22, "1.25 eV": 27, "1.5 eV": 21, "2 eV": 17, "3 eV": 12, "5 eV": 8.4}, "colour_CIELAB": {"L*": 74, "a*": 1, "b*": 1, "C*": 1}, "sunlight_absorbed_by_an_opaque_piece_percent": 48, "daylight_through_a_10_nm_film_percent": 28, "width_of_hyperbolic_range_eV": 0.0, "absorption_of_a_small_sphere_in_water_um2_per_um3": {"400 to 700 nm": 16, "700 to 1350 nm": 5.9}, "mean_interband_ε2_from_800_to_2500_nm": 26}, "structure": {"cell": {"a": 4.197, "b": 4.427, "c": 14.549}, "sites": [["La", "2a", 0, 0, 0], ["La", "2b", 0, 0.5, 0.2622], ["Ag", "2a", 0, 0, 0.5916], ["Si", "2a", 0, 0, 0.4202], ["Si", "2b", 0, 0.5, 0.6751], ["Si", "2b", 0, 0.5, 0.8371]], "relaxed_in": "r²SCAN", "starting_structure": "a guess, made by putting other elements into another crystal's structure, and relaxing or resizing it with learned potentials"}, "ground_state": {"method": "r²SCAN", "program": "dft", "energy_above_hull_meV_per_atom": 23, "magnetic_order": "none"}, "notes_on_the_results": {"notes": ["The free electrons' plasma energy is 3.26 eV (3.9 along a, 3.2 along b and 2.6 along c). The plasmon is given for light polarised along a, where the crystal conducts best. That polarisation's ε₁ first rises through zero at 1.67 eV, but with an ε₂ of 18 that is too damped to count as a plasmon. The lowest zero that is sharp, or has little loss, is the plasmon at 13.33 eV.", "For light polarised along a, the ε₂ of the transitions between bands is already over 1 at 0.3 eV, the lowest energy that is looked at, so no onset is given. A clear window, in which it stays under 1 just above the plasmon, is looked for only where the plasmon lies under 5 eV.", "At 633 nm, by axis, ε is −1.6 + 17i along a, 3.5 + 13i along b and 3.6 + 23i along c. Depending on the polarisation, it reflects 53% along a, 43% along b and 53% along c, a contrast of 10 points.", "The absorption of a small sphere of it in water has no strong, clear peak between 0.5 and 5 eV, but rises to 60 μm² per μm³ by 5 eV. The sphere's plasmon needs ε₁ near −3.5 and a small ε₂.", "From 0.48 eV to 1.67 eV, ε₁ is negative for one polarisation and positive for another, and that is the widest of several such stretches. But to count as hyperbolic it has to be larger in size than ε₂ in both, and no such range is 0.05 eV wide. Within that stretch it comes nearest at 0.88 eV, where ε is −9.0 + 35i along a, −2.4 + 26i along b and 11 + 21i along c.", "The remaining notes are on the crystal's structure and ground state.", "The crystal lies 23 meV per atom above another structure of this formula, one from OQMD in space group Fmmm."]}, "run_times": {"this_property": ["r²SCAN single point with independent-particle optics (6 atoms, 480 k-points, 240-point k-mesh for the optics, 90 bands, k·p interpolation between the k-points): 82 s on 4 vCPUs (AMD EPYC)."]}}